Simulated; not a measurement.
{"formula": "CrMnCoSi", "space_group": "F-43m", "property": "plasma frequency and Fermi velocity", "method": {"name": "r²SCAN", "program": "The DFT code and BoltzTraP2 26.3.1", "known_error": "In our tests on 28 metals, its plasma frequencies missed the measured ones by 13% in the median and were mostly too high, most of all in the magnets Fe and FeSn, at 1.7 and 2.6 times the measured."}, "notes": ["BoltzTraP2 interpolated the bands from 165 irreducible k-points. The sums over the Fermi surface are at 300 K, without spin–orbit coupling. The plasma frequency is Drude's, unscreened. All electrons are taken to have one mean free path λ, which isn't calculated. Correlations that make electrons heavier are left out.", "These are the figures of the magnetic order that is given, and can change much with that order.", "The remaining notes are on the crystal's structure and ground state.", "r²SCAN puts the magnetic metals Cr, Fe and Co too low in energy beside many of their compounds, so one that has been made can seem unstable, most of all where that element is among its competing phases.", "r²SCAN can give a metal moments that are too large, or that the real one lacks, and can choose the wrong order."], "caution": "Some of these results are doubtful; see the notes after them.", "values": {"plasma_frequency_eV": 1.25, "rms_fermi_velocity_1e5_m_per_s": 1.44, "resistivity_times_mean_free_path_1e-16_ohm_m2": 51.5, "spin_polarisation_of_current_percent": 100}, "structure": {"cell": {"a": 5.633}, "sites": [["Cr", "4a", 0, 0, 0], ["Mn", "4c", 0.25, 0.25, 0.25], ["Co", "4d", 0.75, 0.75, 0.75], ["Si", "4b", 0.5, 0.5, 0.5]], "relaxed_in": "r²SCAN", "starting_structure": "a calculated one from the Open Quantum Materials Database"}, "ground_state": {"method": "r²SCAN", "program": "dft", "energy_above_hull_meV_per_atom": 116, "magnetic_order": "ferrimagnetic"}, "notes_on_the_results": {"notes": ["The mean plasma frequency is 1.25 eV for the majority spin and 0.00 eV for the minority spin, which add in squares. In these sums the two spins have 0.32 and 0.00 states per eV and atom. With one relaxation time, the current's spin polarisation is 100%, in favour of the majority spin.", "In this method it has few carriers, whose number rests on a slight overlap of the bands, so these figures are only rough."]}, "run_times": {"this_property": ["r²SCAN single point with band energies, 3 runs (4 atoms, 17×17×17 k-mesh, spin-polarised): from 20 s (bands at 72 k-points) to 24 s (bands at 320 k-points) on 4 vCPUs (AMD EPYC), summing to 64 s.", "BoltzTraP2, band interpolation and Boltzmann transport, 2 runs (4 atoms, 8 bands): 6 s (72 irreducible k-points) and 6 s (165 irreducible k-points) on 4 vCPUs (AMD EPYC).", "Together these used 5.1 vCPU-minutes."]}}